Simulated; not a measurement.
{"formula": "Na3Cr2US6", "space_group": "C2/m", "property": "band gap", "method": {"name": "HSE06, without phonons or spin–orbit coupling", "program": "The DFT code, with its own PAW data", "known_error": "We have no test on such magnets, and in our tests on four magnetic dioxides of actinides HSE06 missed the measured gap by 0.3 eV on average."}, "notes": ["HSE06 can open a false gap in a magnetic chalcogenide, pnictide or intermetallic compound of V, Cr, Fe, Co or Ni that is really a metal, or make a real gap far too wide: in one of our tests three times the measured one.", "HSE06 with spin–orbit coupling isn't set up here for magnets.", "Spin–orbit coupling, which is left out, splits a partly filled f shell, and may change this gap markedly.", "The remaining notes are on the crystal's structure and ground state.", "A partly filled 5f shell has several states in r²SCAN, and a calculation can end in one that is up to 0.1 eV per atom above the lowest, with another gap and another ranking of the magnetic orders.", "The ground state's moments on uranium are the spins alone, without the orbital moments that spin–orbit coupling brings. The real moments on uranium, and their order, may be quite different, or they may vanish.", "r²SCAN puts the filled 5f levels of uranium too high and the empty ones too low, which can close a gap, and then makes its magnetic order unreliable.", "r²SCAN can give a metal moments that are too large, or that the real one lacks, and can choose the wrong order.", "r²SCAN puts the magnetic metals Cr, Fe and Co too low in energy beside many of their compounds, so this crystal's energy above the hull may be too high."], "caution": "The crystal's structure or ground state is in some doubt; see the notes after the results.", "values": {"band_gap_eV": 0.54, "gap_type": null, "least_direct_gap_eV": null, "band_gap_with_spin_orbit_eV": null}, "structure": {"cell": {"a": 6.447, "b": 11.172, "c": 6.961, "beta": 108.13}, "sites": [["Na", "2a", 0, 0, 0], ["Na", "4g", 0, 0.3373, 0], ["Cr", "4h", 0, 0.1671, 0.5], ["U", "2d", 0, 0.5, 0.5], ["S", "4i", 0.2129, 0, 0.7142], ["S", "8j", 0.2512, 0.3205, 0.7135]], "relaxed_in": "r²SCAN", "starting_structure": "a calculated one from the Alexandria database"}, "ground_state": {"method": "r²SCAN", "program": "dft", "energy_above_hull_meV_per_atom": 26, "band_gap_eV": 0.0, "band_gap_with_spin_orbit_eV": 0.0, "magnetic_order": "ferromagnetic", "kind_of_order_is_decided_in_this_method": false}, "notes_on_the_results": {"notes": ["By itself the majority spin has a gap of 0.54 eV, and the minority spin one of 3.46.", "The band edges were sought over the whole zone, but the least direct gap wasn't.", "HSE06's state is the lowest that the DFT code found in a search among other orbitals, spin states and valences, in the ground state's cell and magnetic order.", "It lies 3.6 meV per atom below the state that HSE06 reaches without a search, which has no gap.", "Atoms of Cr whose moments are alike in size in r²SCAN, at about 3.09 μB, have from 3.17 to 3.49 μB in it.", "Its electrons have less symmetry than the structure, which wasn't relaxed in that state.", "A distortion would probably widen the gap.", "The search can miss a lower state, and doesn't try orders of the charges or orbitals that need a larger cell.", "The gap is from a k-mesh of 80 points, and changes by under 1% on one of 252.", "The structure was relaxed as a metal's, since r²SCAN leaves it no gap.", "The remaining notes are on the crystal's structure and ground state.", "The magnetic order is undecided, since the lowest states are too close to rank with confidence.", "The ground state's bands, in r²SCAN, touch or overlap only slightly, and that functional can close a real gap.", "Spin–orbit coupling takes the ground state's density of states at the Fermi level from 0.08 to 0.11 per eV per atom."]}, "run_times": {"this_property": ["HSE06 single point (12 atoms, 80 k-points, spin-polarised): 76 s on 16 vCPUs (Intel Xeon).", "HSE06 search for a lower state of the electrons (12 atoms, 80 k-points, spin-polarised): 12 min on 16 vCPUs (Intel Xeon).", "HSE06 single point with a search for the band edges (12 atoms, 80 k-points, spin-polarised): 51 s on 16 vCPUs (Intel Xeon).", "HSE06 single point with a search for the band edges, on a denser k-mesh (12 atoms, 252 k-points, spin-polarised): 2.9 min on 16 vCPUs (Intel Xeon).", "Together these used 4.7 vCPU-hours."]}}